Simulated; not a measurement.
{"formula": "HfTi2Te", "space_group": "Pnma", "property": "a calculation that gave no result", "of": {"calculation": "magnetocrystalline anisotropy", "settings": {"functional": "r2SCAN", "self-consistent": false}}, "method": {"name": "magnetocrystalline anisotropy, for the crystal as relaxed in r²SCAN", "program": "dft"}, "caution": "The crystal's structure or ground state is in some doubt; see the notes after the results.", "structure": {"cell": {"a": 7.066, "b": 3.79, "c": 11.734}, "sites": [["Hf", "4c", 0.2376, 0.25, 0.1776], ["Ti", "4c", 0.3255, 0.25, 0.4881], ["Ti", "4c", 0.4604, 0.25, 0.9157], ["Te", "4c", 0.0759, 0.25, 0.8247]], "relaxed_in": "r²SCAN", "starting_structure": "a calculated one from the Alexandria database"}, "ground_state": {"method": "r²SCAN", "program": "dft", "energy_above_hull_meV_per_atom": 40, "magnetic_order": "ferrimagnetic", "kind_of_order_is_decided_in_this_method": false}, "notes_on_the_results": {"notes": ["The anisotropy is not settled, since the spins' response to spin–orbit coupling could not be solved.", "The remaining notes are on the crystal's structure and ground state.", "DFT often gives a metal weak moments that the real one lacks, so this one's may not be real."]}, "run_times": {"this_calculation": ["r²SCAN single point with force-theorem magnetic anisotropy, stopped by an error (16 atoms, 162 k-points, spin-polarised): 1.8 min on 16 vCPUs (AMD EPYC)."]}}